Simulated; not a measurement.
{"fragment": "SiH2N(C(CH3)(NCH3))(CH3)", "formula": "SiC4H11N2", "face": "Ni(111)", "about": "Part of a network of reactions for the thermal atomic layer deposition of Ni on itself. The slab was cut from the crystal at rev-vdW-DF2's lattice (a = 3.497 Å), and is 6.1 Å thick, with its lowest 50% of atoms held. It's a magnet in rev-vdW-DF2, with up to 0.7 μB on an atom, and the learned potentials that proposed its structures take no spin. In rev-vdW-DF2's tests of this slab with Cl, CO and an adatom, a finer k-mesh than the energies' moved an energy of adsorption by up to 0.01 eV (0.8%), a wider cell (where the site was the same) by 0.007 eV (0.4%), and more held layers by 0.01 eV (0.6%), where the percentages are of those energies' mean size. r²SCAN+rVV10 makes the clean slab a stronger magnet than rev-vdW-DF2 does (0.81 μB an atom against 0.65), and can stand apart on it: counted from CH₄ and H₂, it puts a C atom 0.48 eV higher, against at most 0.13 on the pure metals without spin.", "method": "Plane-wave PAW DFT. rev-vdW-DF2 made the structures and vibrations, from starts that learned potentials proposed, and r²SCAN+rVV10, optB88-vdW and RPBE are single points on those structures. optB88-vdW is close kin to rev-vdW-DF2, so their agreement shows little, and RPBE has no dispersion, so it binds large fragments too weakly. A star marks what is adsorbed. Each fragment is alone in its cell on a clean face, where a film that grows is crowded and rough. Energies are electronic, with no zero-point energy unless they say so. The slab is Ni64, with its lowest 32 atoms held, in a cell of 0.85 nm² by 25 Å, with a dipole correction. Its k-mesh is 2×2 shifted for structures and 3×3 shifted for energies, which are extrapolated from a Gaussian smearing of 0.2 eV. Each energy had a search for lower electronic states. rev-vdW-DF2's also tested for a magnet, and the other methods have spin only where it found one. Free molecules and solids were relaxed in rev-vdW-DF2 too, in cells and meshes of their own, and each method has one cutoff for them and the slab. Atoms count as bonded within 1.22 times the sum of their covalent radii plus 0.1 Å, and hollows of different stacking aren't told apart. Wavenumbers are with the slab held still, so by the reduced mass the stretch of a bond to one of its atoms is too low, by up to about half where that atom is much the lighter.", "search": "The learned potential PET-MAD relaxed 112 starts, which were made by docking it at random sites. It then tried 96 changes to the lowest. Another learned potential relaxed 144 more starts. DFT relaxed 5 of the proposed structures.", "known_errors": ["Against 9 binding energies of H, O and small molecules on Ru, Rh and Ir, derived from measurements, the mean absolute error was 0.33 eV (29% of the mean size) in rev-vdW-DF2, 0.49 (43%) in r²SCAN+rVV10, 0.33 (29%) in optB88-vdW and 0.29 (25%) in RPBE. In rev-vdW-DF2, all of them were too strong. RPBE's error is mostly that of NH₃ and two alkanes, which it binds too weakly or not at all. In rev-vdW-DF2, 7 differences between them of over 0.2 eV (0.61 on average) were 25% off, and 100% had the right sign. So rev-vdW-DF2 missed our pass mark (0.2 eV and 25%, with differences under 50% off and 85% right in sign). Trends between faces are barely tested. No measured case had a halogen, a precursor or a large ligand, or was on Mo or a compound.", "A random 75 early fragments were searched again, about three times as hard and from another seed. In rev-vdW-DF2 that found a state over 0.1 eV lower (3% of a mean formation energy) in 6 of them, by at most 0.8 eV. The larger ones among them had had about 50 to 65 starts on PET-MAD, where later ones have 112."], "first_starts_that_became_something_else_on_PET-MAD": {"SiHN(C(CH3)(NCH3))(CH3)* + H*": 11, "SiN(C(CH3)(NCH3))(CH3)* + 2 H*": 5, "[CH3][N]1[Si]2[N]([CH3])[C]12[CH3]* + 2 H*": 2}, "formation_energy_eV": {"reaction": "4 CH4(g) + 2 NH3(g) + SiH4(g) → SiH2N(C(CH3)(NCH3))(CH3)* + 7.5 H2(g)", "rev-vdW-DF2": 1.73, "r²SCAN+rVV10": 1.98, "optB88-vdW": 1.7, "RPBE": 4.55, "range": "2.85 eV, 114% of their mean size (0.28 eV without RPBE)", "signs": "agree"}, "in_rev-vdW-DF2": {"bonded": "N to 1 Ni (×2); Si to 3 Ni; H to 1 Ni", "bonds_to_the_slab_Å": {"N5–Ni(s)": [1.96], "N11–Ni(s)": [2.13], "Si16–Ni(s)": [2.16, 2.22, 2.54], "H17–Ni(s)": [1.6]}, "own_bonds_Å": {"C1–N5": 1.47, "N5–C6": 1.31, "C6–C7": 1.5, "C6–N11": 1.4, "N11–C12": 1.48, "N11–Si16": 1.89, "Si16–H17": 1.69, "Si16–H18": 1.51}, "bader_charge_e": 0.15, "bader_charges_e": {"C1": 0.31, "N5": -1.1, "C6": 0.96, "C7": 0.02, "N11": -1.31, "C12": 0.3, "Si16": 1.9}, "work_function_eV": {"clean": 5.33, "with_it": 3.45}, "d_band_centre_of_the_bonded_atoms_when_clean_eV": -1.46, "moment_of_the_cell_μB": {"clean": 41.45, "with_it": 40.32}, "largest_move_of_a_slab_atom_Å": 0.21, "wavenumbers_cm-1": "55 85 103 107 131 163 188 203 218 252 285 299 344 366 422 428 472 510 538 566 620 746 797 938 997 1013 1040 1074 1093 1100 1107 1134 1263 1351 1371 1396 1401 1414 1421 1431 1440 1456 1528 1552 2053 2891 2905 2946 2950 2977 2979 2991 3005 3081", "poses_and_their_eV_above_it_on_the_structures_mesh": [["N to 1 Ni (×2); Si to 3 Ni; H to 1 Ni", 0.0], ["N to 2 Ni; C to 1 Ni; N to 1 Ni; Si to 3 Ni; H to 1 Ni", 0.02], ["N to 1 Ni (×2); Si to 3 Ni; H to 1 Ni", 0.13], ["N to 2 Ni; C to 1 Ni; N to 1 Ni; Si to 4 Ni; H to 1 Ni", 0.14], ["N to 1 Ni; Si to 4 Ni; H to 1 Ni (×2)", 0.21]], "structure_Å": "C1 0.00 0.00 2.84; H2 -0.31 -0.21 3.88; H3 0.77 0.79 2.83; H4 -0.88 0.38 2.30; N5 0.48 -1.20 2.15; C6 1.19 -2.07 2.82; C7 1.77 -1.79 4.17; H8 2.86 -1.98 4.15; H9 1.62 -0.76 4.47; H10 1.35 -2.46 4.94; N11 1.42 -3.34 2.25; C12 2.41 -4.19 2.93; H13 3.41 -3.71 2.91; H14 2.49 -5.13 2.38; H15 2.12 -4.41 3.97; Si16 -0.20 -4.21 1.77; H17 0.42 -5.78 1.67; H18 -0.86 -4.31 3.12; Ni(s) 0.25 -1.22 0.21; Ni(s) 1.54 -3.36 0.12; Ni(s) 0.27 -5.59 0.09; Ni(s) -1.04 -3.35 -0.02"}, "run_times": ["a search for a fragment's poses with the learned potential PET-MAD (82 atoms): 1,000 s on 16 vCPUs (Intel Xeon).", "relaxations with a learned potential, and not DFT (82 atoms): 22 s on one shared H100.", "rev-vdW-DF2 relaxation of a slab, 6 runs (64 to 82 atoms): 78 to 970 s each on 16 vCPUs (AMD EPYC, Intel Xeon).", "rev-vdW-DF2 single point on a slab, with a search for lower electronic states, 4 runs (64 to 82 atoms): 123 to 587 s each on 16 vCPUs (AMD EPYC, Intel Xeon).", "r²SCAN+rVV10 single point on a slab, with a search for lower electronic states, 2 runs (64 to 82 atoms): 549 to 859 s each on 16 vCPUs (AMD EPYC).", "optB88-vdW single point on a slab, with a search for lower electronic states, 2 runs (64 to 82 atoms): 350 to 463 s each on 16 vCPUs (Intel Xeon).", "RPBE single point on a slab, with a search for lower electronic states, 2 runs (64 to 82 atoms): 187 to 199 s each on 16 vCPUs (AMD EPYC, Intel Xeon).", "rev-vdW-DF2 force constants of an adsorbate by finite differences in the DFT code, 3 runs (82 atoms): 523 to 712 s each on 16 vCPUs (AMD EPYC)."]}